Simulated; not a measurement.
{"formula": "NaLiTlCl3", "space_group": "P2_1/m", "property": "band gap", "method": {"name": "HSE06, without phonons or spin–orbit coupling, but for the values that name the coupling", "program": "dft", "known_error": "In our tests on ten halides of Tl or Pb, HSE06 without spin–orbit coupling missed the measured gap by 0.3 eV on average, either way."}, "notes": ["The change that spin–orbit coupling makes to the gap is from HSE06 made self-consistent with it.", "In our tests on five halides of Tl or Pb, HSE06's gap with the coupling was 0.4 to 1.0 eV narrower than the measured one.", "Coordinates of k are in the reciprocal axes of the conventional cell."], "values": {"band_gap_eV": 5.08, "gap_type": "direct", "valence_top_at": "zone-boundary point k = (0.5, 0, −0.5)", "conduction_bottom_at": "zone-boundary point k = (0.5, 0, −0.5)", "least_direct_gap_eV": 5.08, "band_gap_with_spin_orbit_eV": 4.8, "gap_type_with_spin_orbit": "indirect", "least_direct_gap_with_spin_orbit_eV": 4.83}, "structure": {"cell": {"a": 8.405, "b": 4.113, "c": 9.074, "beta": 105.65}, "sites": [["Na", "2e", 0.163, 0.25, 0.1369], ["Li", "2e", 0.5948, 0.25, 0.6116], ["Tl", "2e", 0.7087, 0.25, 0.2285], ["Cl", "2e", 0.0425, 0.25, 0.8273], ["Cl", "2e", 0.3143, 0.25, 0.4614], ["Cl", "2e", 0.6104, 0.25, 0.8693]], "relaxed_in": "r²SCAN+rVV10", "starting_structure": "a calculated one from the Alexandria database"}, "ground_state": {"method": "r²SCAN+rVV10", "program": "dft", "energy_above_hull_meV_per_atom": 46, "band_gap_eV": 4.5, "band_gap_with_spin_orbit_eV": 4.18, "magnetic_order": "none"}, "run_times": {"this_property": ["HSE06 single point with band energies, 2 runs (12 atoms): 16 s (12 k-points, bands at 2 k-points) and 21 s (30 k-points, bands at 6 k-points) on 16 vCPUs (Intel Xeon).", "HSE06+SOC single point with band energies (12 atoms, 12 k-points, bands at 2 k-points): 68 s on 16 vCPUs (Intel Xeon).", "Together these used 28 vCPU-minutes."]}}